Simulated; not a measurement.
{"formula": "Ti6Ir2In", "space_group": "C2/m", "property": "Bader charges", "method": {"name": "r²SCAN, with Bader's analysis of the density", "program": "our DFT code", "known_error": "In our tests on over 100 crystals, our DFT code's and VASP's mean charges of an element differed by 0.01 e in the median, and by about 0.3 e at most, in perchlorates, where our DFT code's match a calculation with all the electrons."}, "notes": ["Sites are numbered by element in the order of the structure's list, and are given only where an element's atoms differ by 0.05 e or more.", "A Bader charge is not an oxidation state: in a salt it's usually smaller, and in an alloy it also counts how the atoms share the space.", "Our own script averages the atoms' charges, and gives any maximum of the density on a bond between two like atoms of a non-metal or metalloid to those atoms.", "Electrons between the atoms, as in an electride, count as an atom's unless the density has a maximum there.", "The values leave out spin–orbit coupling."], "structure": {"cell": {"a": 13.839, "b": 3.102, "c": 7.269, "beta": 110.1}, "sites": [["Ti", "4i", 0.2266, 0, 0.3288], ["Ti", "4i", 0.3326, 0, 0.02], ["Ti", "4i", 0.4424, 0, 0.6508], ["Ir", "4i", 0.1122, 0, 0.6587], ["In", "2a", 0, 0, 0]], "relaxed_in": "r²SCAN", "starting_structure": "a calculated one from the Alexandria database"}, "values": {"mean_charges_e": {"Ti": 0.85, "Ir": -2.04, "In": -1.04}, "charges_of_unlike_sites_e": {"Ti1": 0.78, "Ti2": 0.78, "Ti3": 1.0}, "mean_basin_volumes_Å3": {"Ti": 12.5, "Ir": 24.1, "In": 23.0}}, "ground_state": {"method": "r²SCAN", "program": "our DFT code", "energy_above_hull_meV_per_atom": 76, "magnetic_order": "none"}, "repeats": [{"of": "Bader's analysis", "report": ["The program critic2 divided VASP's r²SCAN density of our DFT code's structure among the atoms by Bader's method.", "Bader charges, in e, as each element's mean: Ti +0.83, Ir −1.99 and In −1.02.", "Where an element's atoms differ, their charges by site are: Ti1 +0.77, Ti2 +0.77 and Ti3 +0.96."]}], "run_times": {"this_property": ["Our DFT code, r²SCAN single point with Bader charges (9 atoms, 648 k-points): 27 s on 16 vCPUs (Intel Xeon)."]}}